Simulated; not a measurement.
{"material": "amorphous C₇₄Si₂₆ at 2.284 g/cm³", "family": "covalent amorphous films", "design": {"base": "C", "second": "Si", "second_percent": 26, "third": null, "third_percent": 0, "fourth": null, "fourth_percent": 0, "packing": 80}, "nominal_atomic_percent": {"C": 74.0, "Si": 26.0}, "method": "One cell of this glass, which learned potentials quenched from the melt and DFT then relaxed. One cell's values scatter about the glass's. Springs hindered gas molecules from forming while it was hot, and where there is Si they also hinder any O from bonding to C or H. The density is an input. So fast a quench leaves far more dangling bonds than a real film has, and the composition may really crystallise or unmix. VASP then calculated the cells in r²SCAN+rVV10 at one k-point, without spin. A cell counts as relaxed if no force is over 0.15 eV/Å. A learned potential proposes how the ions follow a strain or a field, and directions in which it slides are pinned. That can leave one cell's modulus a fifth too high. The moduli are Voigt's averages, an upper bound. Neighbours are counted within 0.4 Å of the sum of their covalent radii but not across four-membered rings, and their means are over the atoms other than hydrogen. The mean bond length averages each kind of bond's median, and leaves out bonds to hydrogen. The formation energy is from the elements' crystals and molecules, whose runs had their own cutoff and k-meshes, with no correction. The electrons' responses are plain r²SCAN's. The spectrum is of independent electrons on a finer mesh, with the empty bands raised by HSE06's shift. The index is at 633 nm, from ε∞ in a finite field, with that spectrum's dispersion. A defect's absorption can pull a cell's index below √ε∞.", "check_against_measurements": {"summary": "Against measurements on deposited films, at their measured densities, this method's mean error, and its root-mean-square error in a change, were: Young's modulus 15% high and 31% (9 cases, and 4 with no value); index 31% high and 76% (10 cases, and 7 with no value); dielectric constant κ 4% low and 23% (13 cases, and 1 with no value). Over amorphous materials of all sorts, they were 1% high and 2% for 50 bond lengths, and 1% high and 13% for 53 coordination numbers. The index did no better than predicting no change. No formation energy or thermal conductivity was compared.", "properties": {"Young's modulus": {"bar": "missed, with an error in a change of 31%, against a bar of 22% and 143% for predicting no change", "least_change_taken_as_resolved": "37%"}, "dielectric constant κ": {"bar": "missed, with an error in a change of 23%, against a bar of 15% and 40% for predicting no change", "least_change_taken_as_resolved": "27%"}, "mean bond length": {"bar": "missed, with an error in a change of 2.7% among films, against a bar of 2% and 22% for predicting no change", "least_change_taken_as_resolved": "4%"}, "mean coordination number": {"bar": "missed, with an error in a change of 13% (15% among films), against a bar of 10% and 69% for predicting no change", "least_change_taken_as_resolved": "17%"}}, "failed": {"refractive index": "an error in a change of 76%, against a bar of 3.5% and 18% for predicting no change"}}, "atoms_in_the_cell": {"C": 74, "Si": 26}, "density_g_per_cm3": 2.284, "youngs_modulus_gpa": 186.312, "mean_coordination": 3.4, "mean_bond_length_angstrom": 1.716, "formation_energy_ev_per_atom": 0.526, "pressure_gpa": 0.221, "bulk_modulus_gpa": 121.656, "shear_modulus_gpa": 74.839, "hse06_gap_between_levels_at_gamma_ev": 0.266, "failures": ["It gave no response to a field. Its gap in r²SCAN is under 0.25 eV, which is too narrow for a finite field."], "structure_from_the_learned_potential": {"cubic_cell_side_angstrom": 10.558, "positions_angstrom": {"C": [[0.812, 8.447, 0.859], [3.801, 5.329, 7.255], [0.175, 4.079, 5.978], [2.764, 10.532, 9.715], [0.15, 4.865, 9.254], [3.402, 9.269, 7.665], [7.501, 8.234, 0.63], [9.947, 10.471, 3.952], [7.364, 4.019, 0.044], [9.639, 4.087, 9.714], [2.937, 5.378, 8.314], [5.869, 6.121, 5.056], [6.305, 8.973, 0.681], [2.182, 7.605, 0.538], [9.586, 2.596, 9.813], [9.734, 6.826, 10.285], [2.401, 3.361, 5.427], [8.016, 10.169, 5.496], [3.875, 8.264, 8.676], [10.466, 5.916, 4.348], [2.687, 6.617, 1.678], [5.061, 6.815, 0.964], [3.995, 8.264, 5.389], [6.751, 7.196, 4.792], [1.703, 2.399, 1.566], [9.018, 5.941, 4.744], [0.804, 7.252, 8.478], [9.393, 3.932, 6.131], [1.952, 6.064, 2.831], [2.136, 0.695, 7.355], [4.855, 3.958, 4.67], [0.62, 6.479, 3.227], [1.08, 2.915, 6.024], [5.037, 1.602, 8.476], [8.961, 10.173, 1.22], [8.766, 2.606, 6.393], [8.547, 4.795, 5.452], [4.525, 4.91, 2.305], [10.184, 0.158, 1.022], [6.559, 10.387, 5.255], [4.007, 6.089, 1.568], [8.813, 8.804, 0.785], [3.514, 9.295, 6.281], [0.684, 4.995, 5.073], [9.987, 9.12, 3.781], [5.568, 4.099, 1.758], [9.952, 8.031, 0.43], [6.229, 6.125, 0.626], [9.054, 0.503, 4.891], [7.413, 6.833, 0.385], [8.134, 7.074, 4.625], [4.003, 4.707, 3.574], [8.533, 6.142, 10.479], [7.266, 4.111, 5.379], [6.078, 4.738, 4.954], [0.764, 9.928, 0.569], [7.377, 2.79, 5.86], [6.844, 9.523, 8.226], [8.471, 4.761, 10.188], [0.09, 6.272, 9.37], [9.567, 1.67, 5.484], [6.333, 4.678, 0.739], [2.018, 1.821, 2.774], [1.987, 4.625, 4.766], [4.939, 2.105, 7.196], [2.702, 10.389, 8.232], [5.031, 8.295, 0.901], [2.694, 5.193, 3.729], [0.339, 1.949, 5.211], [5.055, 2.481, 4.239], [1.495, 0.24, 10.367], [6.229, 10.414, 0.471], [9.715, 8.59, 6.936], [0.037, 7.968, 7.665]], "Si": [[5.65, 8.213, 7.99], [1.775, 4.033, 8.957], [7.819, 2.256, 10.32], [4.79, 0.749, 1.331], [3.532, 8.883, 10.433], [8.991, 8.565, 5.171], [2.716, 3.409, 0.399], [9.443, 1.627, 8.037], [6.438, 0.485, 9.207], [7.505, 0.812, 1.474], [2.718, 8.812, 3.895], [4.531, 9.318, 2.581], [0.952, 0.844, 3.909], [2.615, 0.228, 5.617], [5.989, 1.568, 5.627], [5.737, 8.862, 4.648], [3.991, 3.664, 6.414], [1.147, 2.131, 7.701], [3.84, 1.648, 9.962], [0.404, 1.698, 0.349], [0.631, 8.229, 2.813], [4.671, 6.736, 6.297], [2.503, 7.023, 9.113], [8.428, 9.938, 7.389], [5.871, 2.379, 2.542], [3.221, 2.028, 4.209]]}}, "structure_relaxed_by_dft": {"cubic_cell_side_angstrom": 10.558, "positions_angstrom": {"C": [[0.834, 8.465, 0.869], [3.797, 5.335, 7.256], [0.166, 4.07, 5.965], [2.787, 0.005, 9.71], [0.171, 4.847, 9.245], [3.41, 9.262, 7.67], [7.518, 8.217, 0.62], [9.903, 10.51, 3.947], [7.382, 3.993, 0.042], [9.658, 4.073, 9.714], [2.943, 5.347, 8.327], [5.851, 6.126, 5.03], [6.312, 8.941, 0.649], [2.197, 7.628, 0.545], [9.631, 2.578, 9.846], [9.76, 6.822, 10.273], [2.382, 3.338, 5.4], [7.999, 10.178, 5.553], [3.896, 8.256, 8.679], [10.453, 5.914, 4.32], [2.697, 6.644, 1.688], [5.07, 6.791, 0.926], [3.951, 8.261, 5.361], [6.75, 7.204, 4.771], [1.729, 2.437, 1.569], [9.018, 5.931, 4.725], [0.81, 7.245, 8.467], [9.39, 3.949, 6.178], [1.945, 6.066, 2.818], [2.08, 0.661, 7.342], [4.841, 3.982, 4.675], [0.609, 6.482, 3.201], [1.063, 2.914, 6.018], [5.043, 1.63, 8.508], [8.97, 10.169, 1.238], [8.756, 2.617, 6.446], [8.551, 4.813, 5.478], [4.529, 4.912, 2.302], [10.19, 0.141, 1.014], [6.536, 10.41, 5.252], [4.007, 6.087, 1.561], [8.829, 8.786, 0.79], [3.484, 9.271, 6.297], [0.674, 4.98, 5.044], [9.995, 9.154, 3.801], [5.581, 4.075, 1.773], [9.967, 8.037, 0.417], [6.251, 6.097, 0.629], [9.009, 0.523, 4.917], [7.439, 6.815, 0.388], [8.125, 7.076, 4.615], [4.008, 4.728, 3.577], [8.562, 6.125, 10.485], [7.271, 4.121, 5.375], [6.071, 4.75, 4.94], [0.771, 9.925, 0.542], [7.369, 2.815, 5.883], [6.877, 9.523, 8.271], [8.49, 4.746, 10.172], [0.097, 6.255, 9.349], [9.507, 1.699, 5.496], [6.349, 4.65, 0.737], [2.048, 1.839, 2.765], [1.979, 4.604, 4.743], [4.935, 2.133, 7.222], [2.695, 10.393, 8.224], [5.062, 8.255, 0.83], [2.692, 5.2, 3.719], [0.28, 1.981, 5.187], [5.033, 2.496, 4.262], [1.503, 0.257, 10.365], [6.243, 10.404, 0.496], [9.718, 8.593, 6.94], [0.041, 7.949, 7.654]], "Si": [[5.632, 8.276, 7.915], [1.791, 3.989, 8.968], [7.848, 2.235, 10.345], [4.796, 0.743, 1.342], [3.546, 8.886, 10.431], [8.976, 8.567, 5.18], [2.799, 3.465, 0.425], [9.416, 1.638, 8.077], [6.446, 0.469, 9.24], [7.516, 0.776, 1.518], [2.762, 8.796, 3.845], [4.533, 9.324, 2.546], [0.904, 0.898, 3.886], [2.531, 0.162, 5.574], [5.983, 1.582, 5.655], [5.717, 8.886, 4.619], [3.968, 3.671, 6.413], [1.119, 2.113, 7.693], [3.842, 1.651, 9.988], [0.399, 1.702, 0.39], [0.653, 8.249, 2.819], [4.641, 6.749, 6.265], [2.512, 7.014, 9.111], [8.452, 9.963, 7.424], [5.871, 2.373, 2.579], [3.223, 1.98, 4.24]]}}, "run_times": ["melt and quenches on learned NEPs in LAMMPS, and an anneal on PET-MAD-S 1.6, 6 runs (100 atoms): 6,305 to 7,276 s each on 4 vCPUs (AMD EPYC).", "r²SCAN+rVV10 relaxation in VASP, 6 runs (100 atoms): 384 to 872 s each on 16 vCPUs (AMD EPYC).", "r²SCAN response to a field in VASP, with no result, 3 runs: 92 to 97 s each on 16 vCPUs (AMD EPYC).", "r²SCAN+rVV10 elastic constants in VASP, 6 runs (100 atoms): 699 to 1,210 s each on 16 vCPUs (AMD EPYC, Intel Xeon).", "HSE06 levels in VASP, 4 runs (100 atoms): 81 to 232 s each on 16 vCPUs (AMD EPYC, Intel Xeon).", "r²SCAN optical spectrum in VASP, 4 runs (100 atoms): 422 to 500 s each on 16 vCPUs (AMD EPYC).", "r²SCAN response to a field in VASP (100 atoms): 3,805 s on 16 vCPUs (AMD EPYC).", "r²SCAN+rVV10 force constants in VASP (100 atoms): 713 s on 16 vCPUs (AMD EPYC)."]}